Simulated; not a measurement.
{"formula": "IrPd3Al4", "space_group": "R3", "property": "orbital make-up of the electronic states", "method": {"name": "r²SCAN, with Löwdin's projections of the states", "program": "our DFT code", "known_error": "In our tests on 61 crystals, our DFT code and VASP agreed within 0.05 eV on a centre and 1 point on a share nine times in ten, but another choice of orbitals often changes a share by 10 to 60% of itself, and typically moves a centre by 0.1 eV, or by 0.3 for an early metal's d and 0.7 for a metal's p."}, "notes": ["Our DFT code projects the states on free atoms' orbitals, made orthogonal by Löwdin's method, and our own script averages over energy, so counts and shares are approximate.", "A shell's centre is the mean energy of the middle 80% of its filled states, over all its element's atoms, and its marks are the means around their 10% and 90% points. Its count includes its share of the bonds, so a formally empty shell has one too.", "Energies are from the Fermi level, and states are counted down to −12 eV, or −17 for Al 3p. A shell may have gaps between its marks, so its centre is a mean and needn't be a level. Weight in a distant band can pull a mark far out, and the centre too.", "Densities of states are of both spins, and are converged to about 5%, except beside narrow peaks and in dips. Those at the Fermi level are averaged over about 0.1 eV, so beside a steep edge they take in its tail.", "The rest of the states lies in shells that aren't named, such as most elements' outer s, or in no orbital, as between the atoms. Most metals' empty p shells aren't projected on, so their neighbours' counts and shares take in part of that weight.", "These states are calculated without spin–orbit coupling, which would split Ir 5d."], "values": {"filled_shells": {"Ir 5d": {"electrons_per_atom": 8.2, "centre_eV": -2.95, "lower_mark_eV": -5.4, "upper_mark_eV": -1.2}, "Pd 4d": {"electrons_per_atom": 9.3, "centre_eV": -3.8, "lower_mark_eV": -5.7, "upper_mark_eV": -2.0}, "Al 3p": {"electrons_per_atom": 2.1, "centre_eV": -4.09, "lower_mark_eV": -7.8, "upper_mark_eV": -0.7}}, "states_at_the_fermi_level_per_eV_per_atom": 0.39, "mean_states_per_eV_per_atom_in_ranges_from_the_fermi_level": {"−1.5 to 0 eV": 0.41, "−0.3 to 0 eV": 0.47, "0 to 0.3 eV": 0.34, "0 to 1.5 eV": 0.19}, "shares_at_the_fermi_level_percent": {"Al 3p": 46, "Pd 4d": 19, "Ir 5d": 17, "the rest": 19}, "states_at_the_fermi_level_per_eV_per_atom_of_its_element": {"Ir 5d": 0.52, "Pd 4d": 0.2, "Al 3p": 0.36}}, "structure": {"cell": {"a": 6.913, "c": 8.293}, "sites": [["Ir", "3a", 0, 0, 0], ["Pd", "9b", 0.031, 0.7704, 0.471], ["Al", "3a", 0, 0, 0.6999], ["Al", "9b", 0.1062, 0.3939, 0.8993]], "relaxed_in": "r²SCAN", "starting_structure": "a calculated one from the Open Quantum Materials Database"}, "ground_state": {"method": "r²SCAN", "program": "our DFT code", "energy_above_hull_meV_per_atom": 40, "magnetic_order": "none"}, "notes_on_the_results": {"notes": ["Within 1.5 eV of the Fermi level the density of states, per eV and atom and averaged over about 0.1 eV, is highest (0.61) at the lower end of that range. Within 1.5 eV of the Fermi level it is lowest (0.083) at +0.65 eV."]}, "run_times": {"this_property": ["Our DFT code, r²SCAN single point with density of states (8 atoms, 8×8×8 k-mesh, 14×14×14 k-mesh for the density of states): 27 s on 16 vCPUs (AMD EPYC)."]}}